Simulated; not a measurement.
{"series": "Core levels after adsorption of SiBr4 on the close-packed faces of bare metals", "what_changes": "the metal", "about": "These values are gathered from the members' own records, and the series may have further members that aren't given here. A pair of members is compared in the methods that have both. The methods disagree on it if two put it in opposite orders, each by more than any stated margin, and it's otherwise too close to tell if one is within that margin. Signs are counted likewise. A percentage is null where the mean size is within the margin. Agreement between methods doesn't show that they're right.", "quantities": [{"quantity": "Si 2p3/2 binding energy from the Fermi level, in eV", "methods_and_checks": ["Plane-wave PAW DFT in VASP 6.6.1, as the difference of total energies with and without a core hole, corrected on a surface for the hole's periodic images. Each functional takes the same structure, which r²SCAN+rVV10 in our DFT code relaxed, mostly from a learned potential's proposal. Each element's binding energies are tied to one measured line, so the functionals' agreement on their size shows little, and it's their changes between members that test them. The runs have a frozen core, and on our test molecules r²SCAN's 2p shifts of Al, Si, P and S were on average 6 to 7% larger than all-electron PySCF's, by up to 0.6 eV, and some metals' were off by as large a share or more. A small shift whose initial- and final-state parts nearly cancel can be off by a larger one. A member with unlike atoms of an element gives the sort that its note names. Unless the quantity names an element, that atom can be of another element from one member to the next, as the one that binds comes first. Outside metals each face has its own zero, its vacuum level, so a change of binding energy between faces includes that of their potentials, and spectra wouldn't show it as it stands. Members can differ in their site and coverage, and their own records have the known errors."], "members": [{"member": "bare Ru(0001)", "note": "2p3/2 of Si in SiBr4, bonded to 4 Br; its sort is unchecked against measurements", "r²SCAN": 101.73, "RPBE": 101.56, "PBEsol": 101.64}, {"member": "bare Rh(111)", "note": "2p3/2 of Si in SiBr4, bonded to 4 Br; its sort is unchecked against measurements", "r²SCAN": 102.18, "RPBE": 101.96, "PBEsol": 102.03}, {"member": "bare Ir(111)", "note": "2p3/2 of Si in SiBr4, bonded to 4 Br, and to Ir of the surface; its sort is unchecked against measurements", "r²SCAN": 101.12, "RPBE": 101.05, "PBEsol": 101.12}], "agreement": {"margin": 0.1, "all methods": {"on_each_member's_sign": {"agree": 3, "disagree": 0}, "on_each_pair's_order": {"agree": 3, "disagree": 0}}, "RPBE against r²SCAN": {"on_each_member's_sign": {"agree": 3, "disagree": 0}, "on_each_pair's_order": {"agree": 3, "disagree": 0}, "mean_difference": -0.153, "mean_absolute_difference_as_percent_of_the_mean_size": 0.2, "mean_absolute_difference_in_changes_between_members_as_percent_of_their_mean_size": 14.2}, "PBEsol against r²SCAN": {"on_each_member's_sign": {"agree": 3, "disagree": 0}, "on_each_pair's_order": {"agree": 3, "disagree": 0}, "mean_difference": -0.08, "mean_absolute_difference_as_percent_of_the_mean_size": 0.1, "mean_absolute_difference_in_changes_between_members_as_percent_of_their_mean_size": 14.2}}}, {"quantity": "shift from free SiBr4's Si bonded to 4 Br, in eV", "methods_and_checks": ["Plane-wave PAW DFT in VASP 6.6.1, as the difference of total energies with and without a core hole, corrected on a surface for the hole's periodic images. Each functional takes the same structure, which r²SCAN+rVV10 in our DFT code relaxed, mostly from a learned potential's proposal. Each element's binding energies are tied to one measured line, so the functionals' agreement on their size shows little, and it's their changes between members that test them. The runs have a frozen core, and on our test molecules r²SCAN's 2p shifts of Al, Si, P and S were on average 6 to 7% larger than all-electron PySCF's, by up to 0.6 eV, and some metals' were off by as large a share or more. A small shift whose initial- and final-state parts nearly cancel can be off by a larger one. A member with unlike atoms of an element gives the sort that its note names. Unless the quantity names an element, that atom can be of another element from one member to the next, as the one that binds comes first. Outside metals each face has its own zero, its vacuum level, so a change of binding energy between faces includes that of their potentials, and spectra wouldn't show it as it stands. Members can differ in their site and coverage, and their own records have the known errors."], "members": [{"member": "bare Ru(0001)", "note": "2p3/2 of Si in SiBr4, bonded to 4 Br; counted from free SiBr4's Si bonded to 4 Br; its sort is unchecked against measurements", "r²SCAN": -2.88, "RPBE": -2.9, "PBEsol": -2.66}, {"member": "bare Rh(111)", "note": "2p3/2 of Si in SiBr4, bonded to 4 Br; counted from free SiBr4's Si bonded to 4 Br; its sort is unchecked against measurements", "r²SCAN": -2.34, "RPBE": -2.4, "PBEsol": -2.16}, {"member": "bare Ir(111)", "note": "2p3/2 of Si in SiBr4, bonded to 4 Br, and to Ir of the surface; counted from free SiBr4's Si bonded to 4 Br; its sort is unchecked against measurements", "r²SCAN": -2.97, "RPBE": -2.92, "PBEsol": -2.72}], "agreement": {"margin": 0.1, "all methods": {"on_each_member's_sign": {"agree": 3, "disagree": 0}, "on_each_pair's_order": {"agree": 2, "disagree": 0, "too_close_to_tell": 1}}, "RPBE against r²SCAN": {"on_each_member's_sign": {"agree": 3, "disagree": 0}, "on_each_pair's_order": {"agree": 2, "disagree": 0, "too_close_to_tell": 1}, "mean_difference": -0.01, "mean_absolute_difference_as_percent_of_the_mean_size": 1.6, "mean_absolute_difference_in_changes_between_members_as_percent_of_their_mean_size": 17.5}, "PBEsol against r²SCAN": {"on_each_member's_sign": {"agree": 3, "disagree": 0}, "on_each_pair's_order": {"agree": 2, "disagree": 0, "too_close_to_tell": 1}, "mean_difference": 0.217, "mean_absolute_difference_as_percent_of_the_mean_size": 7.9, "mean_absolute_difference_in_changes_between_members_as_percent_of_their_mean_size": 11.1}}}, {"quantity": "Br 3d5/2 binding energy from the Fermi level, in eV", "methods_and_checks": ["Plane-wave PAW DFT in VASP 6.6.1, as the difference of total energies with and without a core hole, corrected on a surface for the hole's periodic images. Each functional takes the same structure, which r²SCAN+rVV10 in our DFT code relaxed, mostly from a learned potential's proposal. Each element's binding energies are tied to one measured line, so the functionals' agreement on their size shows little, and it's their changes between members that test them. The runs have a frozen core, and on our test molecules r²SCAN's 2p shifts of Al, Si, P and S were on average 6 to 7% larger than all-electron PySCF's, by up to 0.6 eV, and some metals' were off by as large a share or more. A small shift whose initial- and final-state parts nearly cancel can be off by a larger one. A member with unlike atoms of an element gives the sort that its note names. Unless the quantity names an element, that atom can be of another element from one member to the next, as the one that binds comes first. Outside metals each face has its own zero, its vacuum level, so a change of binding energy between faces includes that of their potentials, and spectra wouldn't show it as it stands. Members can differ in their site and coverage, and their own records have the known errors."], "members": [{"member": "bare Ru(0001)", "note": "3d5/2 of Br in SiBr4, bonded to Si, and to Ru of the surface; its sort is unchecked against measurements", "r²SCAN": 70.18, "RPBE": 70.13, "PBEsol": 70.09}, {"member": "bare Rh(111)", "note": "3d5/2 of Br in SiBr4, bonded to Si, and to Rh of the surface; its sort is unchecked against measurements", "r²SCAN": 70.3, "RPBE": 70.22, "PBEsol": 70.16}, {"member": "bare Ir(111)", "note": "3d5/2 of Br in SiBr4, bonded to Si, and to Ir of the surface; its sort is unchecked against measurements", "r²SCAN": 68.71, "RPBE": 68.8, "PBEsol": 68.78}], "agreement": {"margin": 0.1, "all methods": {"on_each_member's_sign": {"agree": 3, "disagree": 0}, "on_each_pair's_order": {"agree": 2, "disagree": 0, "too_close_to_tell": 1}}, "RPBE against r²SCAN": {"on_each_member's_sign": {"agree": 3, "disagree": 0}, "on_each_pair's_order": {"agree": 2, "disagree": 0, "too_close_to_tell": 1}, "mean_difference": -0.0133, "mean_absolute_difference_as_percent_of_the_mean_size": 0.1, "mean_absolute_difference_in_changes_between_members_as_percent_of_their_mean_size": 10.7}, "PBEsol against r²SCAN": {"on_each_member's_sign": {"agree": 3, "disagree": 0}, "on_each_pair's_order": {"agree": 2, "disagree": 0, "too_close_to_tell": 1}, "mean_difference": -0.0533, "mean_absolute_difference_as_percent_of_the_mean_size": 0.1, "mean_absolute_difference_in_changes_between_members_as_percent_of_their_mean_size": 13.2}}}, {"quantity": "shift from free SiBr4's Br bonded to Si, in eV", "methods_and_checks": ["Plane-wave PAW DFT in VASP 6.6.1, as the difference of total energies with and without a core hole, corrected on a surface for the hole's periodic images. Each functional takes the same structure, which r²SCAN+rVV10 in our DFT code relaxed, mostly from a learned potential's proposal. Each element's binding energies are tied to one measured line, so the functionals' agreement on their size shows little, and it's their changes between members that test them. The runs have a frozen core, and on our test molecules r²SCAN's 2p shifts of Al, Si, P and S were on average 6 to 7% larger than all-electron PySCF's, by up to 0.6 eV, and some metals' were off by as large a share or more. A small shift whose initial- and final-state parts nearly cancel can be off by a larger one. A member with unlike atoms of an element gives the sort that its note names. Unless the quantity names an element, that atom can be of another element from one member to the next, as the one that binds comes first. Outside metals each face has its own zero, its vacuum level, so a change of binding energy between faces includes that of their potentials, and spectra wouldn't show it as it stands. Members can differ in their site and coverage, and their own records have the known errors."], "members": [{"member": "bare Ru(0001)", "note": "3d5/2 of Br in SiBr4, bonded to Si, and to Ru of the surface; counted from free SiBr4's Br bonded to Si; its sort is unchecked against measurements", "r²SCAN": -1.31, "RPBE": -1.44, "PBEsol": -1.25}, {"member": "bare Rh(111)", "note": "3d5/2 of Br in SiBr4, bonded to Si, and to Rh of the surface; counted from free SiBr4's Br bonded to Si; its sort is unchecked against measurements", "r²SCAN": -1.11, "RPBE": -1.25, "PBEsol": -1.08}, {"member": "bare Ir(111)", "note": "3d5/2 of Br in SiBr4, bonded to Si, and to Ir of the surface; counted from free SiBr4's Br bonded to Si; its sort is unchecked against measurements", "r²SCAN": -2.27, "RPBE": -2.29, "PBEsol": -2.1}], "agreement": {"margin": 0.1, "all methods": {"on_each_member's_sign": {"agree": 3, "disagree": 0}, "on_each_pair's_order": {"agree": 3, "disagree": 0}}, "RPBE against r²SCAN": {"on_each_member's_sign": {"agree": 3, "disagree": 0}, "on_each_pair's_order": {"agree": 3, "disagree": 0}, "mean_difference": -0.0967, "mean_absolute_difference_as_percent_of_the_mean_size": 6.2, "mean_absolute_difference_in_changes_between_members_as_percent_of_their_mean_size": 10.3}, "PBEsol against r²SCAN": {"on_each_member's_sign": {"agree": 3, "disagree": 0}, "on_each_pair's_order": {"agree": 3, "disagree": 0}, "mean_difference": 0.0867, "mean_absolute_difference_as_percent_of_the_mean_size": 5.5, "mean_absolute_difference_in_changes_between_members_as_percent_of_their_mean_size": 12.1}}}, {"quantity": "shift from the substrate's own line, of a surface atom that the species has changed, in eV", "methods_and_checks": ["Plane-wave PAW DFT in VASP 6.6.1, as the difference of total energies with and without a core hole, corrected on a surface for the hole's periodic images. Each functional takes the same structure, which r²SCAN+rVV10 in our DFT code relaxed, mostly from a learned potential's proposal. Each element's binding energies are tied to one measured line, so the functionals' agreement on their size shows little, and it's their changes between members that test them. The runs have a frozen core, and on our test molecules r²SCAN's 2p shifts of Al, Si, P and S were on average 6 to 7% larger than all-electron PySCF's, by up to 0.6 eV, and some metals' were off by as large a share or more. A small shift whose initial- and final-state parts nearly cancel can be off by a larger one. A member with unlike atoms of an element gives the sort that its note names. Unless the quantity names an element, that atom can be of another element from one member to the next, as the one that binds comes first. Outside metals each face has its own zero, its vacuum level, so a change of binding energy between faces includes that of their potentials, and spectra wouldn't show it as it stands. Members can differ in their site and coverage, and their own records have the known errors."], "members": [{"member": "bare Ru(0001)", "note": "3d5/2 of surface Ru bonded to 9 Ru, and to Br of the species; its sort is unchecked against measurements", "r²SCAN": -0.31, "RPBE": -0.29, "PBEsol": -0.26}, {"member": "bare Rh(111)", "note": "3d5/2 of surface Rh bonded to 9 Rh, and to Br of the species; its sort is unchecked against measurements", "r²SCAN": -0.37, "RPBE": -0.38, "PBEsol": -0.37}, {"member": "bare Ir(111)", "note": "4f7/2 of surface Ir bonded to 9 Ir, and to Si of the species; its sort is unchecked against measurements", "r²SCAN": -0.31, "RPBE": -0.31, "PBEsol": -0.32}], "agreement": {"margin": 0.1, "all methods": {"on_each_member's_sign": {"agree": 3, "disagree": 0}, "on_each_pair's_order": {"agree": 0, "disagree": 0, "too_close_to_tell": 3}}, "RPBE against r²SCAN": {"on_each_member's_sign": {"agree": 3, "disagree": 0}, "on_each_pair's_order": {"agree": 0, "disagree": 0, "too_close_to_tell": 3}, "mean_difference": 0.00333, "mean_absolute_difference_as_percent_of_the_mean_size": 3.0, "mean_absolute_difference_in_changes_between_members_as_percent_of_their_mean_size": null}, "PBEsol against r²SCAN": {"on_each_member's_sign": {"agree": 3, "disagree": 0}, "on_each_pair's_order": {"agree": 0, "disagree": 0, "too_close_to_tell": 3}, "mean_difference": 0.0133, "mean_absolute_difference_as_percent_of_the_mean_size": 6.1, "mean_absolute_difference_in_changes_between_members_as_percent_of_their_mean_size": null}}}]}